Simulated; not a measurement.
{"formula": "CuScOSe", "space_group": "P4/nmm", "property": "surface energy and band edges", "of": {"face": "(1 0 2)", "termination": "CuO, with Se at 0.31 Å beneath it as cut"}, "method": {"name": "r²SCAN on a slab, with HSE06 for the band edges that are marked so", "program": "dft", "known_error": "In our tests on ten faces, ionisation energies were on average 0.4 eV off in HSE06 and 0.8 in r²SCAN, and up to 1.1 and 1.7 too low (MgO), and seven faces' affinities 0.3 and 0.4 eV off on average, and up to 0.9 and 1.2; the surface energy is untested."}, "notes": ["The band edges are the crystal's own, and leave out the face's states in the gap.", "The cut breaks 9.5 Sc–Se (3.09 Å), 4.8 Cu–Se (2.50 Å) and 4.8 Sc–O (2.09 Å) bonds per nm², besides 4.8 Cu–Cu (2.60 Å) contacts, for the two new faces together.", "The slab is bare and stoichiometric. A learned potential (PET-OMat) chose its cut and starting positions, from which r²SCAN relaxed it, with its middle held. A reconstruction may have been missed.", "The remaining notes are on the crystal's structure and ground state.", "r²SCAN puts Cu's and Ag's filled d levels too high, so such a compound's gap is typically 0.6 to 1.1 eV too narrow, and can close."], "caution": "Some of these results are doubtful; see the notes after them.", "values": {"surface_energy_J_per_m2": 0.65, "ionisation_energy_eV": 4.81, "electron_affinity_eV": 3.3, "ionisation_energy_hse06_eV": 5.27, "electron_affinity_hse06_eV": 2.98, "gap_at_face_eV": 0.85, "filled_surface_states_above_valence_top_eV": 0.67, "tensile_surface_stress_averaged_over_directions_N_per_m": 1.5, "outer_atoms_move_out_from_slab_middle_A": {"O": -0.06, "Cu": -0.56}}, "structure": {"origin_choice": 2, "cell": {"a": 3.68, "c": 8.712}, "sites": [["Cu", "2a", 0.75, 0.25, 0], ["Sc", "2c", 0.25, 0.25, 0.3852], ["O", "2b", 0.75, 0.25, 0.5], ["Se", "2c", 0.25, 0.25, 0.8054]], "relaxed_in": "r²SCAN", "starting_structure": "a calculated one from the Open Quantum Materials Database", "slab": {"atoms": 48, "thickness_A": 16.9, "surface_cell": {"a": 3.68, "b": 11.4, "gamma": 90.0}}}, "ground_state": {"method": "r²SCAN", "program": "dft", "energy_above_hull_meV_per_atom": 61, "magnetic_order": "none"}, "notes_on_the_results": {"notes": ["The surface stress isn't converged with thickness: a thinner slab gives 1.2 N/m."]}, "run_times": {"this_property": ["The learned potential PET-OMat, first guess at the structure, which DFT may not use (8 atoms): 9 s on 4 vCPUs (AMD EPYC).", "The learned potential PET-OMat, screening and relaxations of candidate slabs, 3 runs (at most 128 atoms): from 46 s (1 face) to 5.2 min (12 faces) on 16 vCPUs, summing to 7.9 min.", "r²SCAN relaxation in a fixed cell, 8 runs (cell with vacuum): from 12 s (32 atoms, 10 k-points, 6 steps) to 60 s (48 atoms, 18 k-points, 7 steps) on 16 vCPUs, summing to 3.6 min.", "r²SCAN single point, 10 runs: from 15 s (8 atoms, 108 k-points) to 76 s (32 atoms, 12 k-points, cell with vacuum) on 4 vCPUs (Intel Xeon), summing to 7.2 min.", "r²SCAN single point, 7 runs (cell with vacuum): from 10 s (32 atoms, 36 k-points) to 48 s (48 atoms, 18 k-points) on 16 vCPUs, summing to 3.3 min.", "r²SCAN single point with band energies, 4 runs (48 atoms, cell with vacuum): from 29 s to 88 s (both of those: 24 k-points, bands at 21 k-points) on 16 vCPUs, summing to 4.0 min.", "r²SCAN single point with band energies, 2 runs (8 atoms, bands at 1 k-point): 9 s (72 k-points) and 9 s (64 k-points) on 4 vCPUs (Intel Xeon).", "HSE06 single point with band energies (8 atoms, 72 k-points, bands at 3 k-points): 16 s on 16 vCPUs (Intel Xeon).", "HSE06 single point, 4 runs (32 atoms, cell with vacuum): from 1.9 min (10 k-points) to 3.7 min (16 k-points) on 16 vCPUs (Intel Xeon), summing to 11 min.", "Together these used 8.4 vCPU-hours.", "These runs were for 4 cuts of its faces together."]}}